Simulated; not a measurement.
{"formula": "Dy2O3", "space_group": "Ia-3", "property": "barrier to an ion's migration", "of": {"ion": "O", "charge": -2, "mechanism": "vacancy", "path": "the easiest"}, "method": {"name": "HSE06 in a supercell, on paths from nudged elastic bands in the learned potential PET-OMat", "program": "Our DFT code, with UPET 0.3.1 and ASE 3.30 for the paths", "known_error": "In our tests on 21 barriers of charged defects in insulators, nearly all of them vacancies, HSE06 missed the measured one by 0.16 eV on average and was too low in 17, where r²SCAN missed by 0.13 eV."}, "notes": ["The barrier is the least energy, above the lowest form of one isolated vacancy, at which the hops that were found join into an endless path. The energy to make the vacancy, its binding to other defects, and zero-point motion are left out.", "The supercell has 80 atoms and repeats every 10.6 Å, with the crystal's lattice held. The vacancy is made by removing O²⁻, against a uniform background charge, so no polaron goes with it. The lattice is r²SCAN's, and HSE06's own could give another barrier. The potential has no notion of charge, so its own energies may be those of another charge.", "The potential's own values come from structures that the learned potential PET-OMat relaxed and DFT didn't. The potential was trained on PBE, and has no notion of charge.", "HSE06 samples the supercell's whole zone with one special k-point.", "Within one search, any second potential only recalculates the energies, with no atom moved, and its figures aren't given here.", "Fixed settings of the search for hops, unless a run says otherwise: BFGS relaxes the defect's forms to 0.015 eV/Å or for 150 steps, whichever comes first. A band starts with 5 to 9 images between its ends, and has springs of 1 eV/Å² and the improved tangent. FIRE moves it to 0.3 eV/Å or for 25 steps, and then, with its top image climbing and looser limits for the others, to 0.04 eV/Å or for 80 steps. A band that passes a resting place is split there. A top image that hasn't settled is then moved on its own, by BFGS. A hop is given up if its ends relax to other places, if over 0.12 eV/Å is left on its top image, or if an atom jumps over 2.2 Å between images. In a larger cell BFGS relaxes each form and saddle to 0.01 eV/Å or for 110 steps, with a saddle kept from moving along its band. Any band still running 120 minutes into the search is stopped, and so is any relaxation at 180 minutes.", "Fixed settings of DFT's correction of a hop: it takes up to 10 quasi-Newton steps, which start from the potential's force constants and move no atom over 0.2 Å. They end once the next is predicted to change the energy by under 0.02 eV, or 0.06 after the last that is allowed, and that change is added. A saddle whose first forces reach 0.15 eV/Å (rms) is also tested by a step off it, if any step is left. HSE06 takes its own such steps after the semilocal functional's, from that one's geometry and force constants wherever it has settled the cell.", "The remaining notes are on the crystal's structure and ground state.", "Dy is calculated as trivalent, with its 4f electrons held in the core, so their moment and levels are left out. Its PAW file is pslibrary's, regenerated with an added f projector that was set by agreement with VASP.", "The gap in r²SCAN is usually too narrow, but the 4f levels that are left out, above all Pr's and Tb's, can really lie inside a wide gap, and make the real one narrower still."], "caution": "Some of these results are doubtful; see the notes after them.", "structure": {"cell": {"a": 10.598}, "sites": [["Dy", "8a", 0, 0, 0], ["Dy", "24d", 0.2825, 0, 0.25], ["O", "48e", 0.0986, 0.141, 0.6295]], "relaxed_in": "r²SCAN", "starting_structure": "a calculated one from the Materials Project"}, "values": {"barrier_eV": 1.0, "path_crosses_the_crystal": "in all three directions", "hops_calculated_in_DFT": [{"between": "two O sites", "length_Å": 3.12, "direction": "along ⟨110⟩", "saddle_above_the_lowest_form_eV": 0.68}, {"between": "two O sites", "length_Å": 2.92, "saddle_above_the_lowest_form_eV": 1.0}, {"between": "two O sites", "length_Å": 2.92, "saddle_above_the_lowest_form_eV": 1.17}], "neighbours_of_the_moving_ion": {"at_the_limiting_saddle": "2 Dy at 2.09 to 2.12 Å and 3 O at 2.82 to 3.19 Å", "nearest_other_atom_there": "Dy at 3.04 Å", "nearest_Dy_there_had_they_not_moved": "1.79 to 1.90 Å", "nearest_Dy_when_it_is_on_its_lattice_site": "4 at 2.25 to 2.33 Å"}, "by_the_learned_potential_alone": {"barrier_without_size_correction_eV": null, "energies_along_the_limiting_hop_without_size_correction_eV": [0.0, 0.39, 1.0, 1.3, 1.01, 0.44, 0.0], "limiting_hop_bows_by_Å": 0.5}}, "ground_state": {"method": "r²SCAN", "program": "our DFT code", "energy_above_hull_meV_per_atom": 0, "magnetic_order_without_4f_moments": "none"}, "notes_on_the_results": {"notes": ["The barrier isn't corrected for the strain between the defect and its periodic copies, which is often worth 0.1 eV. The potential's correction, from a cell of 320 atoms (18.4 Å), wasn't applied, since the potential is too far from HSE06 here. By a sum over point charges, the charge's interaction with its copies makes the barrier too high by about 0.5 eV divided by the static permittivity, which wasn't calculated.", "For comparison, r²SCAN by our DFT code puts the limiting saddle 1.03 eV above the same form of the vacancy, in the same supercell, where HSE06 has 1.00.", "On the vacancy and the saddle as r²SCAN had relaxed them, HSE06 found forces of 0.08 and 0.05 eV/Å (rms), so small that the gain from relaxing was only estimated.", "The potential's own barrier has no value, since the top of a hop that may decide the barrier changes from 1.30 to 1.00 eV between supercells of 80 and 320 atoms. Taken as they stand, its energies give 1.30 eV in this supercell.", "The search follows a limited number of forms and hops, and can miss a lower path. Of 8 candidate hops, all were followed to a saddle.", "The remaining notes are on the crystal's structure and ground state.", "Only estimates put some other structures of this formula higher, so one may still be lower. They rest partly on a stored DFT result in VASP's r²SCAN+rVV10, shifted by a fit to the scale of our DFT code's r²SCAN, and partly on a structure that a learned potential relaxed, and DFT didn't."]}, "run_times": {"this_property": ["Our DFT code, HSE06 single point, 5 runs: from 78 s (40 atoms, 2×2×2 k-mesh) to 4.3 min (79 atoms, 1 k-point, charged cell) on 16 vCPUs, summing to 17 min.", "Our DFT code, r²SCAN single point, 10 runs: from 9 s (40 atoms, 2×2×2 k-mesh) to 30 s (79 atoms, 1 k-point, charged cell) on 4 vCPUs (AMD EPYC), summing to 4.0 min.", "The learned potential PET-OMat, relaxations and nudged elastic bands for a vacancy's hops (79 atoms, at least 8 paths, minima and saddles relaxed again with 319 atoms): 4.4 min on 16 vCPUs (Intel Xeon).", "The learned potential PET-OMat, finite-difference Hessian to precondition DFT's steps, 4 runs (79 atoms): 40 to 68 s each on 4 vCPUs, summing to 3.3 min.", "Together these used 6.1 vCPU-hours."]}}